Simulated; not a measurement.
{"formula": "LaIr2Zn9", "space_group": "I4_1/amd", "property": "electric field gradients and quadrupole couplings", "method": {"name": "r²SCAN", "program": "dft", "known_error": "These runs use's own PAW data, which differ from the ground state's."}, "notes": ["The gradients are for atoms at rest. Vzz is the tensor's principal value of largest size. A coupling is the size of eQVzz/h, for the isotope's tabulated quadrupole moment Q (Stone, IAEA, INDC(NDS)-0833, 2021). A site's number counts its element's sites in the structure's order.", "Spin–orbit coupling is left out, which can move the gradients at and beside Ir. In our tests it moved some heavy elements' by next to nothing, and Bi's in Bi₂Se₃ by over half."], "caution": "Some of these results are doubtful; see the notes after them.", "structure": {"origin_choice": 2, "cell": {"a": 10.513, "c": 6.905}, "sites": [["La", "4a", 0, 0.75, 0.125], ["Ir", "8d", 0, 0, 0.5], ["Zn", "4b", 0, 0.25, 0.375], ["Zn", "32i", 0.1228, 0.0425, 0.1846]], "relaxed_in": "r²SCAN", "starting_structure": "a calculated one from the Alexandria database"}, "values": {"sites": {"La": {"Vzz_1e21_V_per_m2": null}, "Ir": {"Vzz_1e21_V_per_m2": 17.4, "asymmetry": 0.59, "Vzz_axis": "towards a neighbouring Zn", "isotope": "191Ir", "quadrupole_coupling_size_MHz": 344, "highest_NQR_line_MHz": 182}, "Zn1": {"Vzz_1e21_V_per_m2": 3.67, "asymmetry": 0.0, "isotope": "67Zn", "quadrupole_coupling_size_MHz": 10.8, "highest_NQR_line_MHz": 3.25}, "Zn2": {"Vzz_1e21_V_per_m2": 5.7, "asymmetry": 0.93, "isotope": "67Zn", "quadrupole_coupling_size_MHz": 16.8, "highest_NQR_line_MHz": 4.5}}}, "ground_state": {"method": "r²SCAN", "program": "dft", "energy_above_hull_meV_per_atom": 0, "magnetic_order": "none"}, "notes_on_the_results": {"notes": ["In 10²¹ V/m², Vzz comes out as +0.22 (asymmetry 0.00) at La. That isn't given as a value, since it changes much with the k-points.", "By Löwdin's projections in the DFT code, Ir's d orbitals hold 8.62 electrons, and dxy + dx²−y² − (dxz + dyz)/2 − dz² is +0.02, with z along the axis of Vzz. These counts move charge from anions to cations, so they compare only between sites with like neighbours, and to about 0.03 electron. A positive imbalance makes Vzz more positive, but uneven p orbitals, which aren't counted, often outweigh it.", "The gradient at Ir is less sure than the known error says.", "At Zn1 and Zn2, a coarser mesh of k-points may change the gradient by up to a quarter, or by 0.04 × 10²¹ V/m² where it is small.", "Where the asymmetry is near 1, Vzz's sign and axis say little."]}, "run_times": {"this_property": ["r²SCAN single point with electric field gradients (24 atoms, 500 k-points): 3.3 min on 4 vCPUs (Intel Xeon).", "r²SCAN single point with electric field gradients on a coarser k-mesh as a check (24 atoms, 256 k-points): 62 s on 4 vCPUs (Intel Xeon).", "r²SCAN single point (24 atoms, 256 k-points): 49 s on 16 vCPUs (Intel Xeon).", "Together these used 30 vCPU-minutes."]}}